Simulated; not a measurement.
{"formula": "MgHgZn2S4", "space_group": "I-42m", "property": "point defect", "of": {"defect": "S vacancy"}, "method": {"name": "DD-RSH-CAM supercell at one k-point, with the atoms held where r²SCAN left them after a search in PBEsol, and corrected for its size", "program": "VASP 6.6.1, with our DFT code for the band gap and the permittivities, and pydefect 0.10.1 for the correction", "known_error": "Seven anion vacancies' levels were 0.2 eV from measured ones on average."}, "notes": ["Only the nearest neighbours are listed, so longer bonds may be left out.", "The remaining notes are on the crystal's structure and ground state.", "The gap in r²SCAN is typically 20 to 30% too narrow, by our tests."], "structure": {"cell": {"a": 5.544, "c": 11.337}, "sites": [["Mg", "2a", 0, 0, 0], ["Hg", "2b", 0, 0, 0.5], ["Zn", "4d", 0, 0.5, 0.25], ["S", "8i", 0.2406, 0.2406, 0.1358]], "relaxed_in": "r²SCAN", "starting_structure": "a calculated one from the Alexandria database"}, "values": {"host_band_gap_eV": 3.3, "stable_charges": [2, 0], "transition_levels": [{"charges": "+2/0", "above_valence_band_eV": 1.59, "below_conduction_band_eV": 1.71}]}, "ground_state": {"method": "r²SCAN", "program": "our DFT code", "energy_above_hull_meV_per_atom": 31, "magnetic_order": "none"}, "notes_on_the_results": {"notes": ["Charges from +2 to −2 were calculated, in a supercell of 48 atoms whose images lie 10.4 Å apart. There, at one mean-value k-point, away from Γ, VASP relaxed 14 defect structures with PBEsol, and then, with r²SCAN, the best at each charge that the defect held. A relaxation stops, often at its first step in the second functional, once it is predicted to gain under 4 meV more in the first or 8 meV in the second, and that gain is counted. One that runs out of steps may have up to 50 meV left. The size correction (after Kumagai and Oba) uses a static permittivity of 9.9.", "VASP then ran DD-RSH-CAM on five of the defect's structures and on the perfect cell, with the atoms held. Those are the states that were stable in r²SCAN or might become so, and the hybrid hasn't tested any other charge. The valence-band top is the perfect cell's highest level, moved by r²SCAN's step from its k-point to the true top, and the gap of 3.3 eV is DD-RSH-CAM's by our DFT code. These values leave out spin–orbit coupling, which hardly changes the ground state's gap. DD-RSH-CAM's share of exact exchange falls from 100% at short range to 18% at long range, which is the inverse of the crystal's electronic permittivity, and is half way between at 0.4 Å.", "As the Fermi level rises through the gap, the defect's charge goes from +2 to 0. (+2/0) lies 1.59 eV above the valence-band top and 1.71 eV below the conduction-band bottom. It takes more than one electron at once (negative U), and there the charge +1 lies 0.48 eV higher. No negative state was found to be stable in the gap (though the crossing (0/−2) lies only 0.18 eV inside the conduction band).", "Counting from the valence-band top, the study from r²SCAN's energies, in HSE06's gap of 2.7 eV, has (+2/0) at 1.07 eV. That puts (+2/0) 1.60 eV below HSE06's conduction-band bottom.", "At a charge of +2, its 2 nearest Zn (at first 2.35 Å away) move about 0.6 Å outwards, its nearest Mg (at first 2.44 Å away) moves about 0.55 Å outwards, and its nearest Hg (at first 2.55 Å away) moves about 0.55 Å outwards. At a charge of 0, one Hg atom nearby moves 1.3 Å towards the site, and then has 1 Mg at 2.83 Å, 3 S at 2.89 to 3.11 Å and 2 Zn at 3.19 to 3.43 Å."]}, "run_times": {"this_property": ["Our DFT code, r²SCAN DFPT permittivity and Born charges with their ground state (8 atoms, 5×5×5 k-mesh, further k-points of its own for the field's response): 11 s on 16 vCPUs (AMD EPYC).", "Our DFT code, RPA@r²SCAN dielectric matrix at one q-point with its ground state (8 atoms, 4 k-points, 727 empty bands, 150 eV screening cutoff): 13 s on 16 vCPUs (AMD EPYC).", "Our DFT code, DD-RSH-CAM single point (8 atoms, 75 k-points): 35 s on 16 vCPUs (AMD EPYC).", "Our DFT code, r²SCAN single point (8 atoms, 75 k-points): 6 s on 4 vCPUs (AMD EPYC).", "Our DFT code, HSE06 single point (8 atoms, 75 k-points): 24 s on 16 vCPUs (AMD EPYC).", "Our DFT code, r²SCAN single point with band energies (8 atoms, 147 k-points, bands at 4 k-points): 8 s on 4 vCPUs (AMD EPYC).", "Our DFT code, r²SCAN DFPT Γ-point phonons, permittivity and Born charges with their ground state (8 atoms, 5×5×5 k-mesh, further k-points of its own for the field's response): 35 s on 16 vCPUs (AMD EPYC).", "pydefect, finite-size charge corrections, 19 runs: 2 to 3 s each on 4 vCPUs (AMD EPYC), summing to 48 s.", "Its runs, timed or not, include those on the perfect crystal, and the semilocal search for the defect's structures."]}}